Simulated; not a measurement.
{"formula": "Y4BiTe2Se", "space_group": "P2/m", "property": "relaxed structure and formation energy", "method": {"name": "r²SCAN+rVV10", "program": "our DFT code"}, "notes": ["A learned potential took the relaxation's first steps, and DFT finished it. No distortion of lower symmetry was looked for, except any that an order of spins or orbitals brings, so the crystal may be unstable against one.", "The values with spin–orbit coupling rest on a further run, with no atom moved. All the others leave it out. In our tests on six compounds, our DFT code and VASP differed by 0.01 eV per atom on average in the coupling's effect on the formation energy.", "The hull is built from a list of measured and predicted phases of these elements, in the same method. Most of those were relaxed by a learned potential and then loosely by DFT, which in a few left the potential's cell as it was.", "In our tests the cohesive energies of 22 transition metals missed by 0.4 eV per atom on average, and a compound carries its elements' errors in proportion.", "Without spin–orbit coupling, which lowers free atoms of Tl, Pb, Bi and Po, the cohesive energy is too high.", "The states at the Fermi level are averaged over about 0.1 eV.", "A label such as Y1 counts that element's sites, in the structure's order.", "Our list of phases has no other structure of this formula, so none was compared."], "structure": {"cell": {"a": 7.46, "b": 4.283, "c": 7.489, "beta": 109.34}, "sites": [["Y", "2m", 0.2739, 0, 0.7734], ["Y", "2n", 0.2633, 0.5, 0.2367], ["Bi", "1a", 0, 0, 0], ["Te", "1f", 0, 0.5, 0.5], ["Te", "1g", 0.5, 0, 0.5], ["Se", "1e", 0.5, 0.5, 0]], "relaxed_in": "r²SCAN+rVV10", "before_relaxation": {"source": "a calculated one from the Alexandria database", "space_group": "P2/m", "cell": {"a": 7.515, "b": 4.307, "c": 7.531, "beta": 109.16}, "sites": [["Y", "2m", 0.2754, 0, 0.7744], ["Y", "2n", 0.2646, 0.5, 0.2369], ["Bi", "1a", 0, 0, 0], ["Te", "1f", 0, 0.5, 0.5], ["Te", "1g", 0.5, 0, 0.5], ["Se", "1e", 0.5, 0.5, 0]]}}, "values": {"formation_energy_eV_per_atom": -1.566, "energy_above_hull_meV_per_atom": 46, "cohesive_energy_eV_per_atom": 5.02, "band_gap_eV": 0.0, "states_at_fermi_level_per_eV_per_atom": 0.43, "unenhanced_sommerfeld_coefficient_mJ_per_K2_per_mol_of_atoms": 1.01, "density_g_per_cm3": 6.61, "volume_Å3_per_atom": 28.22, "magnetic_order": "none", "formation_energy_with_spin_orbit_eV_per_atom": -1.555, "band_gap_with_spin_orbit_eV": 0.0, "states_at_fermi_level_with_spin_orbit_per_eV_per_atom": 0.43, "dimensions_of_bonding": 3, "is_polar": false, "nearest_neighbours_Å": {"Y–Se": 2.89, "Y–Bi": 3.05, "Y–Te": 3.05}, "neighbours": {"Y1": "2 Se at 2.90 Å, 3 Te (1 at 3.05 and 2 at 3.19 Å) and 1 Bi at 3.06 Å", "Y2": "1 Se at 2.89 Å, 2 Bi at 3.05 Å and 3 Te (2 at 3.05 and 1 at 3.21 Å) [YSeTe₃, with angles of 87, 89, 93 and 180°]", "Bi": "6 Y (4 at 3.05 and 2 at 3.06 Å) [octahedron, angles 84 to 96°]", "Te1": "6 Y (4 at 3.19 and 2 at 3.21 Å)", "Te2": "6 Y at 3.05 Å", "Se": "6 Y (2 at 2.89 and 4 at 2.90 Å)"}, "shortest_distances_of_other_pairs_Å": {"Y–Y": 3.91}, "lowest_mixture_of_other_formulas": [{"formula": "Y2TeSe", "space_group": "P6_3/mmc", "share_of_atoms": 0.5, "formation_energy_eV_per_atom": -1.85, "structure_is_by_analogy": true}, {"formula": "Y4Bi3Te", "space_group": "I4/mmm", "share_of_atoms": 0.333, "formation_energy_eV_per_atom": -1.272, "structure_is_from": "Alexandria"}, {"formula": "YTe", "space_group": "P6_3/mmc", "share_of_atoms": 0.167, "formation_energy_eV_per_atom": -1.578, "structure_is_by_analogy": true}], "energy_above_that_mixture_meV_per_atom": 46}, "notes_on_the_results": {"notes": ["Through its 3 Te and 2 Se, Y1 shares edges with 8 Y, and corners with 9 Y (Y–Se/Te–Y 90 to 180°). Through its 3 Te and 1 Se, Y2 shares edges with 5 Y, and corners with 10 Y (Y–Se/Te–Y 89 to 180°). That count leaves out Bi.", "The formation energy is relative to hcp Y (ferromagnetic in r²SCAN+rVV10, unlike the real metal; the moments lower that metal by about 40 meV per Y atom), rhombohedral Bi, trigonal Te and trigonal Se.", "The YTe in the mixture lies 35 meV per atom below a measured form, which is in space group Fm-3m (COD 9008769).", "No lower state came from starting with parallel spins."], "on_the_method": {"known_error": "On compounds with a large volume per atom in our tests, it missed measured formation enthalpies by 0.06 eV per atom and volumes by 1.7% on average. Its competing phases and elements may have used any of our builds. Put on one zero, their energies agreed within 0.13 meV per atom in nine of ten, but about one magnetic run in fifty ended in another state."}}, "run_times": {"relaxation_and_ground_state": ["The learned potential PET-MAD, first guess at the structure, which DFT may not use (8 atoms): 17 s on 4 vCPUs (AMD EPYC).", "Our DFT code, r²SCAN+rVV10 single point, 2 runs (8 atoms): 12 s (48 k-points, spin-polarised) and 13 s (128 k-points, light settings) on 4 vCPUs (AMD EPYC).", "Our DFT code, r²SCAN+rVV10 single point, 3 runs (8 atoms): from 7 s (128 k-points, spin-polarised, light settings) to 10 s (384 k-points) on 16 vCPUs (AMD EPYC), summing to 25 s.", "Our DFT code, r²SCAN+rVV10 relaxation, 2 runs (8 atoms): 12 s (168 k-points, 6 steps) and 18 s (384 k-points, 4 steps) on 16 vCPUs (AMD EPYC).", "Our DFT code, r²SCAN+rVV10 single point with band energies (8 atoms, 224 k-points, bands at 311 k-points): 13 s on 16 vCPUs (AMD EPYC).", "Our DFT code, r²SCAN+rVV10 single point with density of states (8 atoms, 80 k-points, 640-point k-mesh for the density of states): 11 s on 16 vCPUs (AMD EPYC).", "Our DFT code, r²SCAN+rVV10+SOC single point with density of states (8 atoms, 80 k-points, 640-point k-mesh for the density of states): 37 s on 16 vCPUs (AMD EPYC).", "Together these used 34 vCPU-minutes."]}}